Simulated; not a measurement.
{"formula": "Ba2Cu2SbO6", "space_group": "C2/m", "property": "band gap", "method": {"name": "HSE06, without phonons or spin–orbit coupling", "program": "dft", "known_error": "In our tests HSE06 and r²SCAN disagreed on which magnets are half-metals, as on Co₂MnSi and Co₂FeSi, and we have no test of one spin's gap against measurement."}, "notes": ["HSE06 exaggerates a metal's splitting of the spins, and can make a half-metal of one that really has no such gap, or no moments.", "The calculation keeps the crystal's symmetry, so it could miss a gap that needs orbitals or charges to order, or atoms to pair.", "The remaining notes are on the crystal's structure and ground state.", "r²SCAN binds monovalent Cu in oxides too weakly against divalent Cu and the metal, by about 0.1 eV for each Cu atom in our test against measurement. So it makes Cu₂O unstable against CuO and Cu, though the real one is stable.", "Without a U, r²SCAN can turn an insulating oxide or halide with moments into a metal.", "r²SCAN can give a metal moments that are too large, or that the real one lacks, and can choose the wrong order."], "caution": "The crystal's structure or ground state is in some doubt; see the notes after the results.", "values": {"band_gap_eV": 0.0, "gap_of_one_spin_eV": 2.83, "sizes_of_the_largest_moments_within_atomic_spheres_μB": {"Cu": 0.35}}, "structure": {"cell": {"a": 10.319, "b": 5.809, "c": 6.256, "beta": 120.52}, "sites": [["Ba", "4i", 0.2217, 0, 0.6878], ["Cu", "4i", 0.4307, 0, 0.2551], ["Sb", "2a", 0, 0, 0], ["O", "4i", 0.2211, 0, 0.1323], ["O", "8j", 0.0383, 0.233, 0.2631]], "relaxed_in": "r²SCAN", "starting_structure": "a calculated one from the Alexandria database"}, "ground_state": {"method": "r²SCAN", "program": "dft", "energy_above_hull_meV_per_atom": 65, "band_gap_eV": 0.0, "band_gap_with_spin_orbit_eV": 0.0, "magnetic_order": "ferromagnetic", "kind_of_order_is_decided_in_this_method": false}, "notes_on_the_results": {"notes": ["It is a half-metal in HSE06: the majority spin has a gap of 2.83 eV, with the Fermi level about 1.6 eV above the gap's lower edge.", "In r²SCAN it is a half-metal too.", "The remaining notes are on the crystal's structure and ground state.", "The crystal's relaxation began in space group R-3m with 11 atoms in the primitive cell, and didn't keep that symmetry.", "The magnetic order is undecided, since the lowest states are too close to rank with confidence.", "The ground state's Fermi level lies about 0.4 eV below a gap of about 0.7 eV, with 1 hole between them for every 11 atoms."]}, "run_times": {"this_property": ["HSE06 single point with band energies, 2 runs (11 atoms, 100 k-points, bands at 10 k-points, spin-polarised): 60 to 65 s each on 16 vCPUs (AMD EPYC).", "PBEsol+U single point, 2 runs (11 atoms, 16 k-points, spin-polarised): 6 to 8 s each on 4 vCPUs (AMD EPYC).", "PBEsol+U search for the lowest filling of the orbitals (11 atoms, 16 k-points, spin-polarised, light settings): 23 s on 4 vCPUs (AMD EPYC).", "Together these used 36 vCPU-minutes."]}}